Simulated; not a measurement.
{"formula": "AlSb", "space_group": "F-43m", "property": "the optical frequencies, with the atoms that move in each", "method": {"name": "lattice dynamics at Γ, starting from the crystal as relaxed in revPBE+D3", "program": "our DFT code", "run_in": "revPBE+D3", "as_run": ["Our DFT code calculated the vibrations at Γ by perturbation theory in revPBE+D3, for the relaxed crystal."], "in_general": "The harmonic frequencies at the zone centre of the primitive cell are calculated in the ground state's own method and magnetic order, for a metal or an insulator. They leave out the longitudinal shift, anharmonicity and the rest of the zone, so they can't show that a crystal is stable. Against 15 or more crystals' measurements, r²SCAN's and HSE06's highest frequency was typically 2 or 3% off, more if soft. Our DFT code gives the force constants, or VASP the forces on displaced atoms, from which our own scripts take them. The scripts impose the crystal's symmetry and the acoustic sum rule, and find the modes."}, "notes": ["Our DFT code calculated the vibrations at Γ by perturbation theory in revPBE+D3, for the relaxed crystal."], "values": {"lowest_optical_vibration_at_Γ_in_cm⁻¹": 324, "highest_vibration_at_Γ_without_the_longitudinal_shift_in_cm⁻¹": 324}, "structure": {"cell": {"a": 6.118}, "sites": [["Al", "4a", 0, 0, 0], ["Sb", "4c", 0.25, 0.25, 0.25]], "relaxed_in": "revPBE+D3", "starting_structure": "a measured one from the Crystallography Open Database"}, "notes_on_the_results": {"notes": ["Optical vibrations at Γ in cm⁻¹: 324 (×3). Its kinetic energy is 82% Al and 18% Sb. In a polar crystal these are the transverse frequencies.", "Each element's frequency in cm⁻¹, if one of its atoms moved in every primitive cell, all in step, with the other atoms held, as a root mean square over sites and directions: Al 293 and Sb 138. The root mean square of all the frequencies at Γ, with the three acoustic ones as zero, is 229 cm⁻¹."]}, "run_times": {"this_calculation": ["Our DFT code, revPBE+D3 DFPT Γ-point phonons with their ground state (2 atoms, 7×7×7 k-mesh): 4 s on 4 vCPUs (Intel Xeon)."]}}